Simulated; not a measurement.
{"formula": "Zn2P2O7", "space_group": "C2/m", "property": "point defect", "of": {"defect": "S on O's site", "site": ["O", "8j", 0.2224, 0.153, 0.222]}, "method": {"name": "r²SCAN supercell at one k-point, searched from several starting structures in PBEsol, relaxed in VASP, given its energies by single points in our DFT code, corrected for its size, and set against HSE06's band edges", "program": "VASP 6.6.1 for the supercells' structures, with our DFT code for their energies, our DFT code for the band edges and the permittivity, and pydefect 0.10.1 for the correction", "known_error": "This sort of defect wasn't checked systematically, but donors' levels deeper than 0.1 eV were 0.4 eV from measured ones on average, and anion vacancies' 0.6 eV; formation energies were 0.5 eV off for Schottky and Frenkel pairs, nearly all in halides, and a like calculation of neutral oxygen vacancies was 0.8 eV off. All those tests but the oxygen vacancies' had VASP's energies for the supercells, and not our DFT code's. The cells weren't relaxed again in our DFT code, which would usually change the energies only slightly. A capture's relaxation and emission peak are more sensitive to that."}, "notes": ["An electron that might trap itself beside it wasn't sought. Only the nearest neighbours are listed, so longer bonds may be left out. HSE06 often makes so wide a gap too narrow, by a few tenths of an eV or, in the widest, by over 2 eV, so levels may lie further from one edge or both than is given, and one just inside the true gap may be missed. The edges' error also passes into the formation energies of charged states, and of those with a shallow or localised carrier.", "The remaining notes are on the crystal's structure and ground state.", "A real form can lie above another if it is made at high pressure or temperature. DFT can also misrank two forms, as r²SCAN puts rutile above anatase, and hcp Co above bcc.", "The gap in r²SCAN is typically 20 to 30% too narrow, by our tests."], "structure": {"cell": {"a": 6.563, "b": 8.263, "c": 4.513, "beta": 104.86}, "sites": [["Zn", "4g", 0, 0.3094, 0], ["P", "4i", 0.2157, 0, 0.4071], ["O", "2c", 0, 0, 0.5], ["O", "4i", 0.382, 0, 0.7136], ["O", "8j", 0.2224, 0.153, 0.222]], "relaxed_in": "r²SCAN", "starting_structure": "a calculated one from the Materials Project"}, "values": {"host_band_gap_eV": 5.93, "stable_charges": [2, 0, -2], "transition_levels": [{"charges": "+2/0", "above_valence_band_eV": 1.46, "below_conduction_band_eV": 4.48}, {"charges": "0/-2", "above_valence_band_eV": 4.94, "below_conduction_band_eV": 0.99}], "formation_energy_with_fermi_level_at_valence_band_top_eV": {"+2": null, "+1": -0.04, "0": 1.3, "-1": 7.19, "-2": 11.19}, "formation_energy_with_fermi_level_in_mid_gap_eV": 1.3, "growth_for_these_energies": {"favours_the_defect": "most", "chemical_potentials_from_elements_at_0_K_eV": {"S": -1.14, "O": -3.16}, "in_equilibrium_with": ["solid ZnP₂O₆ from the Materials Project", "solid ZnS from the Materials Project"]}}, "ground_state": {"method": "r²SCAN", "program": "our DFT code", "energy_above_hull_meV_per_atom": 10, "magnetic_order": "none"}, "notes_on_the_results": {"notes": ["Charges from +2 to −2 were calculated, in a supercell of 88 atoms whose images lie 9.7 Å apart. There, at one k-point, VASP relaxed 16 defect structures with PBEsol, and then, with r²SCAN, the best at each charge that the defect held. A relaxation stops, often at its first step in the second functional, once it is predicted to gain under 4 meV more in the first or 8 meV in the second, and that gain is counted. One that runs out of steps may have up to 50 meV left. The size correction (after Kumagai and Oba) uses a static permittivity of 8 to 27 by axis. Of three sites it is on the one that is lowest at a charge of 0, by 1.09 and 1.14 eV in PBEsol. Its other charges were started only there, and on another site its levels may differ.", "Aligned by the mean electrostatic potential, HSE06's valence-band top lies 0.95 eV below r²SCAN's, and its conduction-band bottom 0.44 eV above r²SCAN's, whose gap is 4.54 eV with the supercell's settings. Unless it is said below, a deep level stays put while those edges move, so its depth changes by that edge's shift.", "The formation energies and levels are from single points in our DFT code with r²SCAN, at the same k-point, on the structures that VASP relaxed: the perfect cell's and the defect's at charges of +2, +1, 0, −1 and −2. The elements' energies are our DFT code's too, as the chemical potentials are. The structures, the spins, the orbitals that decide which states count and the relaxation that follows a capture are VASP's. So are r²SCAN's own gap and band edges above.", "The level (+2/0) takes more than one electron at once (negative U), and there the charge +1 lies 0.11 eV higher. The level (0/−2) takes more than one electron at once (negative U), and there the charge −1 lies 0.94 eV higher.", "At a charge of 0, it has 1 P at 2.00 Å and 2 Zn at 2.22 to 2.48 Å, where O had 1 P at 1.52 Å and 2 Zn at 2.01 to 2.31 Å, and lies 0.3 Å off the site. At a charge of +2, it has 1 O at 1.71 Å, where O had 1 P at 1.52 Å, and lies 0.5 Å off the site, and one O atom has moved 0.8 Å towards the defect's site. At a charge of −2, it has 1 P at 2.15 Å and 2 Zn at 2.20 to 2.32 Å, where O had 1 P at 1.52 Å and 2 Zn at 2.01 to 2.31 Å, and one O atom has moved 1.1 Å off its site.", "O₂ is taken as no richer than at 1000 K and 1 bar, and all else is at 0 K. With the Fermi level near enough to the valence-band top, or less than 0.34 eV below the conduction-band bottom, its energy is below zero, so it would form until it had pushed the Fermi level back.", "With two or more holes, this defect may have a lower structure than the search found, since the atoms around it can then bond or move in more ways than were tried. So the values that this is likeliest to change aren't given, and the others are for the structures that were found.", "The remaining notes are on the crystal's structure and ground state.", "The crystal lies 10 meV per atom above another structure of this formula, one from the Materials Project in space group Pbcm."]}, "run_times": {"this_property": ["Our DFT code, r²SCAN single point, 7 runs: from 6 s (11 atoms, 80 k-points) to 3.2 min (88 atoms, 1 k-point, spin-polarised, charged cell) on 4 vCPUs (Intel Xeon), summing to 11 min.", "Our DFT code, HSE06 single point with band energies (11 atoms, 48 k-points, bands at 1 k-point): 12 s on 16 vCPUs (Intel Xeon).", "Our DFT code, r²SCAN single point with band energies (11 atoms, 192 k-points, bands at 4 k-points): 8 s on 4 vCPUs (Intel Xeon).", "Our DFT code, r²SCAN DFPT Γ-point phonons, permittivity and Born charges with their ground state (11 atoms, 80 k-points): 1.7 min on 16 vCPUs (Intel Xeon).", "pydefect, finite-size charge corrections, 19 runs: 2 to 4 s each on 4 vCPUs (Intel Xeon), summing to 45 s.", "Its runs, timed or not, include those on the perfect crystal, and any on an element, but not those behind its hull of competing phases."]}}